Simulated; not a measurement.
{"step": "Mo(Cp)* → Mo(cyclo[CCHCHCHCH])* + H*", "abbreviations": {"Cp": "cyclopentadienyl, C5H5"}, "face": "tetragonal MoSi₂(112)", "about": "Part of a network of reactions for the thermal atomic layer deposition of MoSi2 on itself. The slab was cut from the crystal at rev-vdW-DF2's lattice (a = 3.215, c = 7.867 Å), and is 8.3 Å thick, with its lowest 57% of atoms held and Si outermost. In rev-vdW-DF2 it had the lowest surface energy of 19 endings of 9 low-index faces that aren't polar, each in its smallest cell, at chemical potentials midway between those of the film's equilibria with its two neighbouring solids. In rev-vdW-DF2's tests of this slab with Cl, CO and an adatom, a finer k-mesh than the energies' moved an energy of adsorption by up to 0.02 eV (1.8%), a wider cell (where the site was the same) by 0.03 eV (2.3%), and more held layers by 0.09 eV (7.4%), where the percentages are of those energies' mean size. Its outer atoms shift off their symmetric places, in patterns that lie within 0.02 eV a cell of one another. The film is taken to be this form of the crystal, though it may grow in another, or be amorphous.", "method": "Plane-wave PAW DFT in our DFT code. rev-vdW-DF2 made the structures and vibrations, from starts that learned potentials proposed, and r²SCAN+rVV10, optB88-vdW and RPBE are single points on those structures. optB88-vdW is close kin to rev-vdW-DF2, so their agreement shows little, and RPBE has no dispersion, so it binds large fragments too weakly. A star marks what is adsorbed. Each fragment is alone in its cell on a clean face, where a film that grows is crowded and rough. Energies are electronic, with no zero-point energy unless they say so. The slab is Mo24Si60, with its lowest 48 atoms held, in a cell of 1.24 nm² by 25 Å, with a dipole correction. Its k-mesh is 2×2 shifted for structures and 3×3 for energies, which are extrapolated from a Gaussian smearing of 0.2 eV. Each energy had a search for lower electronic states. rev-vdW-DF2's also tested for a magnet, and the other methods have spin only where it found one. Wavenumbers are with the slab held still, so by the reduced mass the stretch of a bond to one of its atoms is too low, by up to about half where that atom is much the lighter. Reactants and products are each at their lowest found, and apart, from runs that aren't among those timed here. Atoms count as bonded within 1.22 times the sum of their covalent radii plus 0.1 Å, and hollows of different stacking aren't told apart.", "search": "The learned potential PET-MAD began 18 scans and 40 guesses with the bonds half made, and refined the lowest, which it also tried at 24 other places. Another learned potential climbed from 32 copies of the lowest tops. DFT tried 3 of the lowest paths, and a lower one may exist. Moves between sites and conformers are taken to be faster than the step. One calculator jumped between all these structures, which is the likely cause of any warning on its trajectory's energy.", "known_errors": ["Against 15 barriers of small molecules on Ru, Rh, Ir and NiAl, derived from measurements (three are those of functionals that match molecular beams, one of them RPBE), the mean absolute error was 0.41 eV (46% of the mean size) in rev-vdW-DF2, 0.50 (55%) in r²SCAN+rVV10, 0.35 (39%) in optB88-vdW and 0.16 (18%) in RPBE. On average rev-vdW-DF2 put the 7 from the gas 0.56 eV (77%) too low, the 5 splittings on the surface 0.29 eV (31%) too low and the 3 recombinations 0.28 eV (22%) too high. In rev-vdW-DF2, 29 differences between them of over 0.2 eV (0.87 on average) were 58% off, and 86% had the right sign. So rev-vdW-DF2 missed our pass mark (0.2 eV and 25%, with differences under 50% off and 85% right in sign). RPBE met it. Trends between faces are barely tested. No measured case had a halogen, a precursor or a large ligand, or was on Mo or a silicide.", "In all 26 whole reactions that were checked against tabulated enthalpies (of metal halides, carbonyls and RuO₄), all four methods put the way from the gaseous precursor to the film too far uphill, by a mean 1.6 to 1.9 eV a molecule (47% to 57% of the mean size). Their spread doesn't show this error, and how it's shared among the steps is unknown.", "A random 162 steps were searched again on PET-MAD alone, about three times as hard and from another seed. In rev-vdW-DF2 its top was over 0.1 eV lower (about 14% of a typical barrier) in 24, and that much higher in 11. Only 10 of the lower ones were converged saddles that lead to the products, and those were at most 0.5 eV lower.", "As a test of the program alone, VASP made r²SCAN+rVV10 single points on the same structures for 1099 steps of smaller fragments without spin. Its barriers differed from our DFT code's by a mean 0.004 eV (0.6% of their mean size), and by at most 0.03."], "outcome": "The top is a saddle that was converged on DFT's forces, with a negative curvature along its mode. DFT relaxations from its two sides gave the structures before and after it. Those could stop at 0.05 eV/Å, so either may be a shelf and no true minimum.", "top_above_the_reactants_eV": {"rev-vdW-DF2": 2.1, "r²SCAN+rVV10": 2.23, "optB88-vdW": 2.16, "RPBE": 2.22, "range": "0.13 eV, 6% of their mean size (0.13 eV without RPBE)"}, "reaction_energy_eV": {"rev-vdW-DF2": 0.13, "r²SCAN+rVV10": 0.09, "optB88-vdW": 0.12, "RPBE": 0.18, "range": "0.09 eV, 69% of their mean size (0.04 eV without RPBE)", "signs": "agree"}, "rates": {"about": "By transition-state theory, at kT/h over the highest in free energy of the top and the two sides, with no tunnelling, diffusion or count of equivalent paths. Where two fragments meet, a constant is per site, and is to be multiplied by both coverages. The adsorbate's atoms vibrate harmonically on a rigid slab, with imaginary modes and those under 50 cm⁻¹ raised to that, which understates the entropy of what is loosely bound.", "°C": [200, 300, 400], "forward": {"rev-vdW-DF2_zero_point_change_to_the_top_eV": -0.18, "rev-vdW-DF2_prefactor_over_the_top_at_300_°C_per_s": "2.6e+12", "log10_rate_constant_per_s": {"rev-vdW-DF2": [-8.1, -4.4, -1.9], "r²SCAN+rVV10": [-9.4, -5.5, -2.8], "optB88-vdW": [-8.7, -5.0, -2.3], "RPBE": [-9.4, -5.5, -2.8], "range": [1.3, 1.1, 0.9], "range_without_RPBE": [1.3, 1.1, 0.9]}}, "backward": {"rev-vdW-DF2_zero_point_change_to_the_top_eV": -0.08, "rev-vdW-DF2_prefactor_over_the_top_at_300_°C_per_s": "1.4e+13", "log10_rate_constant_per_s": {"rev-vdW-DF2": [-7.1, -3.5, -1.0], "r²SCAN+rVV10": [-8.9, -5.0, -2.2], "optB88-vdW": [-7.8, -4.1, -1.5], "RPBE": [-7.8, -4.1, -1.5], "range": [1.8, 1.5, 1.2], "range_without_RPBE": [1.8, 1.5, 1.2]}}}, "in_rev-vdW-DF2": {"apart": {"Mo(Cp)*": "Mo to 2 Mo and 5 Si", "Mo(cyclo[CCHCHCHCH])*": "Mo to 2 Mo and 5 Si; C to 1 Si", "H*": "H to 1 Si"}, "along_the_path": {"before": {"eV_against_the_top_on_the_structures_mesh": -2.11, "parting_C10–H11_Å": 1.09, "bonded": "Mo to 2 Mo and 5 Si"}, "top": {"eV_against_the_top_on_the_structures_mesh": 0.0, "parting_C10–H11_Å": 1.75, "bonded": "Mo to 2 Mo and 5 Si; C to 1 Si; H to 1 Si"}, "after": {"eV_against_the_top_on_the_structures_mesh": -1.44, "parting_C10–H11_Å": 2.57, "bonded": "Mo to 2 Mo and 5 Si; C to 1 Si; H to 1 Mo and 1 Si"}}, "at_the_top": {"bonds_to_the_slab_Å": {"Mo1–Si(s)": [2.52, 2.56, 2.56, 2.56, 2.59], "Mo1–Mo(s)": [3.23, 3.25], "C10–Si(s)": [2.06], "H11–Si(s)": [1.61]}, "own_bonds_Å": {"Mo1–C2": 2.26, "Mo1–C4": 2.39, "C2–C4": 1.42, "Mo1–C6": 2.4, "C4–C6": 1.43, "Mo1–C8": 2.28, "C6–C8": 1.43, "Mo1–C10": 2.15, "C2–C10": 1.45, "C8–C10": 1.45}, "bader_charge_e": -0.47, "bader_charges_e": {"Mo1": 0.59, "C2": -0.13, "C4": -0.11, "C6": -0.11, "C8": -0.13, "C10": -0.53}, "work_function_eV": {"clean": 4.58, "with_it": 4.07}, "d_band_centre_of_the_bonded_atoms_when_clean_eV": -0.28, "largest_move_of_a_slab_atom_Å": 0.51, "wavenumbers_cm-1": "1021i 78 110 158 163 208 214 314 376 450 513 577 637 771 784 800 815 837 871 964 1014 1040 1080 1166 1273 1311 1373 1377 1594 3117 3122 3130 3141", "structure_Å": "Mo1 0.00 0.00 0.79; C2 1.43 -0.51 2.47; H3 2.51 -0.43 2.30; C4 0.59 0.48 3.06; H5 0.92 1.44 3.45; C6 -0.74 -0.02 3.07; H7 -1.61 0.50 3.49; C8 -0.75 -1.33 2.50; H9 -1.61 -1.98 2.37; C10 0.60 -1.63 2.07; H11 1.67 -2.89 1.49; Si(s) 0.06 0.06 -1.76; Mo(s) -0.71 2.50 -1.16; Mo(s) 2.48 -0.72 -1.15; Si(s) -1.56 -1.56 -0.51; Si(s) 1.57 1.66 -0.27; Si(s) -2.28 0.86 0.01; Si(s) 0.94 -2.33 0.16"}}, "run_times": ["a search for a fragment's poses with the learned potential PET-MAD (95 atoms): 625 s on 16 vCPUs (AMD EPYC).", "a search for a step's saddles with the learned potential PET-MAD (95 atoms): 572 s on 16 vCPUs (AMD EPYC).", "rev-vdW-DF2 search for a saddle and its ends in our DFT code, with the learned potential PET-MAD choosing the steps, 2 runs (95 atoms): 1,020 to 1,994 s each on 16 vCPUs (Intel Xeon).", "rev-vdW-DF2 relaxation of a slab in our DFT code (84 atoms): 23 s on 16 vCPUs (AMD EPYC).", "rev-vdW-DF2 single point on a slab in our DFT code, with a search for lower electronic states, 3 runs (84 to 95 atoms): 16 to 404 s each on 16 vCPUs (AMD EPYC, Intel Xeon).", "r²SCAN+rVV10 single point on a slab in our DFT code, with a search for lower electronic states, 2 runs (84 to 95 atoms): 92 to 114 s each on 16 vCPUs (AMD EPYC).", "optB88-vdW single point on a slab in our DFT code, with a search for lower electronic states, 2 runs (84 to 95 atoms): 29 to 67 s each on 16 vCPUs (AMD EPYC).", "RPBE single point on a slab in our DFT code, with a search for lower electronic states, 2 runs (84 to 95 atoms): 35 to 41 s each on 16 vCPUs (AMD EPYC).", "searches for saddles and their ends with a learned potential, and not DFT (95 atoms): 25 s on one shared H100.", "rev-vdW-DF2 force constants of an adsorbate by finite differences in our DFT code, 2 runs (95 atoms): 1,153 to 1,237 s each on 16 vCPUs (Intel Xeon)."]}